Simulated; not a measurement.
{"formula": "LiSnO(AsO4)", "space_group": "C2/c", "property": "refractive index and optical absorption", "method": {"name": "r²SCAN by independent particles, moved to HSE06's gap, without excitons, local fields, phonons or spin–orbit coupling", "program": "dft", "known_error": "In our tests on 54 crystals with direct gaps over 1.2 eV, it missed the refractive index measured below the gap by 3% on average, while Abbe numbers were about a quarter too high, and absorption near the edge was often only half the measured."}, "notes": ["The remaining notes are on the crystal's structure and ground state.", "The gap in r²SCAN is typically 20 to 30% too narrow, by our tests."], "values": {"refractive_index_at_long_wavelengths": 1.74, "electronic_permittivity": 3.03, "refractive_index_at_589_nm": 1.77, "refractive_index_at_589_nm_by_polarisation": {"nearly perpendicular to the bc plane": 1.73, "along b": 1.78, "at 3° from c": 1.78}, "birefringence_at_long_wavelengths": 0.049, "birefringence_at_589_nm": 0.05, "abbe_number": 44, "onset_of_direct_absorption_at_1_per_μm_eV": 4.65, "onset_above_band_gap_eV": 0.52, "onset_of_direct_absorption_at_10_per_μm_eV": 5.79, "direct_absorption_at_589_nm_per_μm": 0, "efficiency_of_an_ideal_solar_cell_0.5_μm_thick_by_direct_absorption_percent": 0.0}, "structure": {"cell": {"a": 7.62, "b": 8.255, "c": 7.337, "beta": 118.51}, "sites": [["Li", "4e", 0, 0.3098, 0.25], ["Sn", "4a", 0, 0, 0], ["As", "4e", 0, 0.6367, 0.25], ["O", "4e", 0, 0.0834, 0.25], ["O", "8f", 0.0039, 0.2496, 0.5612], ["O", "8f", 0.1879, 0.5002, 0.8483]], "relaxed_in": "r²SCAN", "starting_structure": "a calculated one from the Alexandria database"}, "ground_state": {"method": "r²SCAN", "program": "dft", "energy_above_hull_meV_per_atom": 13, "magnetic_order": "none"}, "notes_on_the_results": {"notes": ["Every transition is moved up by 1.17 eV, which makes the least direct gap 4.27 eV, as in HSE06. The band gap in HSE06 is 4.13 eV, and without phonons nothing is absorbed between the two.", "The transition across r²SCAN's least direct gap, at Γ, is forbidden or nearly so: its Kane energy 2|p|²/m is under 0.01 eV. The first transition at that point whose mean Kane energy is 1 eV or more lies 0.30 eV higher.", "Direct absorption that is under 1 per μm, but can still matter in a thick piece, begins at the least direct gap of 4.27 eV.", "Some polarisation reaches 1 per μm at 4.58 eV, and at 5.28 eV all of them do, a spread of 0.70 eV. The first polarisation lies perpendicular to the bc plane and the last along b, 90° apart.", "Up to 11 eV, the mean ε₂, smoothed by 0.1 eV, has peaks of 2.5 at 8.4 eV and 2.3 at 9.2 eV.", "The onsets share the error of HSE06's gap. In our tests on crystals other than halides to which it gave 4 to 6 eV, HSE06 missed 14 measured band gaps by 0.4 eV on average, nearly always too narrow, and 28 edges of absorption by as much, either way."]}, "run_times": {"this_property": ["HSE06 single point with band energies (16 atoms, 45 k-points, bands at 5 k-points): 21 s on 16 vCPUs (Intel Xeon).", "r²SCAN single point with independent-particle optics (16 atoms, 100 k-points, 108 bands, k·p interpolation between the k-points): 83 s on 4 vCPUs (Intel Xeon).", "r²SCAN single point with independent-particle optics (16 atoms, 100 k-points, 1 k-point for the optics, 25 empty bands): 30 s on 4 vCPUs (Intel Xeon).", "Together these used 13 vCPU-minutes."]}}